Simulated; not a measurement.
{"formula": "PtSnTe", "space_group": "Pca2_1", "property": "point defect", "of": {"defect": "Br on Te's site"}, "method": {"name": "r²SCAN supercell at one k-point, searched from several starting structures in PBEsol, corrected for its size, and set against HSE06's band edges", "program": "VASP 6.6.1, with our DFT code for the band edges and the permittivity, and pydefect 0.10.1 for the correction", "known_error": "Twenty donors' levels were 0.15 eV from measured ones on average, but the seven deeper than 0.1 eV were 0.4 off and the worst 1.4; formation energies were 0.5 eV off for Schottky and Frenkel pairs, nearly all in halides, and a like calculation of neutral oxygen vacancies was 0.8 eV off; those tests had no host whose gap r²SCAN closes."}, "notes": ["Br₂ is taken as no richer than at 1000 K and 1 bar, and all else is at 0 K."], "caution": "Some of these results are doubtful; see the notes after them.", "values": {"host_band_gap_eV": 0.17, "stable_charges": [1, 0], "further_charges_may_be_stable": true, "transition_levels": [{"charges": "+1/0", "above_valence_band_eV": 0.16, "below_conduction_band_eV": 0.01, "kind": "shallow donor"}], "formation_energy_with_fermi_level_at_valence_band_top_eV": {"+1": 0.63, "0": 0.79}, "formation_energy_with_fermi_level_in_mid_gap_eV": 0.72, "growth_for_these_energies": {"favours_the_defect": "most", "chemical_potentials_from_elements_at_0_K_eV": {"Br": -1.08, "Te": -0.48}, "in_equilibrium_with": ["Br₂ gas at 1000 K and 1 bar", "solid PtSn from the Materials Project"]}}, "structure": {"cell": {"a": 6.542, "b": 6.567, "c": 6.528}, "sites": [["Pt", "4a", 0.0043, 0.2452, 0], ["Sn", "4a", 0.1286, 0.1189, 0.37], ["Te", "4a", 0.1247, 0.6287, 0.1229]], "relaxed_in": "r²SCAN", "starting_structure": "a calculated one from the Materials Cloud three-dimensional crystals database, as copied in the data set Massive Atomic Diversity"}, "ground_state": {"method": "r²SCAN", "program": "our DFT code", "energy_above_hull_meV_per_atom": 0, "magnetic_order": "none"}, "notes_on_the_results": {"notes": ["Charges from +1 to −1 were calculated, in a supercell of 48 atoms whose images lie 11.3 Å apart. There, at one mean-value k-point, away from Γ, VASP relaxed ten defect structures with PBEsol, and then, with r²SCAN, the best at each charge that the defect held. A relaxation stops, often at its first step in the second functional, once it is predicted to gain under 4 meV more in the first or 8 meV in the second, and that gain is counted. One that runs out of steps may have up to 50 meV left. The size correction (after Kumagai and Oba) uses a static permittivity of 29 to 30 by axis, from our DFT code's perturbation theory with r²SCAN. That functional gives this crystal a direct gap of only 0.25 eV, so the permittivity is a rough one, from a coarse k-mesh that avoids the points of high symmetry.", "Aligned by the mean electrostatic potential, HSE06's valence-band top lies 0.15 eV below r²SCAN's, and its conduction-band bottom 0.05 eV below r²SCAN's, whose gap is 0.06 eV with the supercell's settings. Spin–orbit coupling is left out, and may narrow that gap by up to a few tenths of an eV. Unless it is said below, a deep level stays put while those edges move, so its depth changes by that edge's shift.", "The level (+1/0) is shallow: no deeper state of its electron was found by a search that began in PBEsol, and a hydrogen-like model with a calculated band mass of 0.41 free-electron masses binds it by under 0.01 eV.", "At a charge of +1, it has 3 Pt at 2.79 to 2.84 Å and 1 Sn at 2.90 Å, where Te had 3 Pt at 2.73 to 2.76 Å and 1 Sn at 2.87 Å.", "This method can miss carriers that trap themselves on low-spin Co in its oxides, so it may miss one on Pt here, and a shallow level may in truth be deep. At a charge of −1 the extra electrons spread widely from each of the search's usual starting structures that settled in PBEsol, whose conduction band lies too low. So four distorted starting structures were relaxed again at a k-point where that band lies 0.25 eV higher. None gave a settled structure with those electrons localised in the gap. A DX centre isn't ruled out.", "With so narrow a gap in r²SCAN the bands are far from parabolic, so the band mass is rough, and so is a shallow level's depth. Only the nearest neighbours are listed, so longer bonds may be left out.", "Another form of this crystal is 4 meV per atom lower, so this one may be unstable to a distortion that this supercell can't hold.", "The remaining notes are on the crystal's structure and ground state.", "Without spin–orbit coupling, a narrow gap in r²SCAN of a compound of Sb, Te, Hg or Tl can be too wide as well as too narrow."]}, "run_times": {"this_property": ["Our DFT code, r²SCAN single point (12 atoms, 36 k-points): 12 s on 4 vCPUs (AMD EPYC).", "Our DFT code, HSE06 single point with band energies, 3 runs (12 atoms, 54 k-points): from 5.0 min (bands at 6 k-points) to 7.9 min (bands at 9 k-points) on 16 vCPUs (Intel Xeon), summing to 20 min.", "Our DFT code, HSE06 single point (12 atoms, 54 k-points): 2.0 min on 16 vCPUs (Intel Xeon).", "Our DFT code, r²SCAN single point with band energies (12 atoms, 5×5×5 k-mesh, bands at 4 k-points): 37 s on 4 vCPUs (Intel Xeon).", "Our DFT code, r²SCAN DFPT permittivity and Born charges with their ground state (12 atoms, 36 k-points): 6.2 min on 16 vCPUs (Intel Xeon).", "Our DFT code, r²SCAN DFPT Γ-point phonons with their ground state (12 atoms, 36 k-points): 28 min on 16 vCPUs (Intel Xeon).", "pydefect, finite-size charge corrections, 9 runs: 2 to 3 s each on 4 vCPUs (Intel Xeon), summing to 21 s.", "Its runs, timed or not, include those on the perfect crystal, and any on an element, but not those behind its hull of competing phases."]}}